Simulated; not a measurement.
{"formula": "Cu2MgO4", "space_group": "I4_1/a", "property": "point defect", "of": {"defect": "O vacancy"}, "method": {"name": "HSE06 supercell at one k-point, with the atoms held where r²SCAN left them after a search in PBEsol, and corrected for its size", "program": "VASP 6.6.1, with our DFT code for the band gap and the permittivities, and pydefect 0.10.1 for the correction", "known_error": "Seven anion vacancies' levels were 0.5 eV from measured ones on average."}, "notes": ["Charges from +2 to 0 were calculated, in a supercell of 84 atoms whose images lie 9.7 Å apart. There, at one mean-value k-point, away from Γ, VASP relaxed six defect structures with PBEsol, and then, with r²SCAN, the best at each charge that the defect held. A relaxation stops, often at its first step in the second functional, once it is predicted to gain under 4 meV more in the first or 8 meV in the second, and that gain is counted. One that runs out of steps may have up to 50 meV left. The size correction (after Kumagai and Oba) uses a static permittivity of 11 to 24 by axis.", "The remaining notes are on the crystal's structure and ground state.", "In our tests on oxides and fluorides of Cu or Ag that is beyond divalent, the gap in r²SCAN was typically 45 to 65% narrower than HSE06's, which may itself be too wide."], "caution": "Some of these results are doubtful; see the notes after them.", "structure": {"origin_choice": 2, "cell": {"a": 5.368, "c": 9.313}, "sites": [["Cu", "8c", 0, 0, 0], ["Mg", "4b", 0, 0.25, 0.625], ["O", "16f", 0.1569, 0.0468, 0.8272]], "relaxed_in": "r²SCAN", "starting_structure": "a calculated one from the Alexandria database"}, "values": {"host_band_gap_eV": 2.12, "stable_charges": [2, 1, 0], "further_charges_may_be_stable": true, "transition_levels": [{"charges": "+2/+1", "above_valence_band_eV": 0.45, "below_conduction_band_eV": 1.67}, {"charges": "+1/0", "above_valence_band_eV": 1.26, "below_conduction_band_eV": 0.86}]}, "ground_state": {"method": "r²SCAN", "program": "our DFT code", "energy_above_hull_meV_per_atom": 12, "magnetic_order": "none"}, "notes_on_the_results": {"notes": ["VASP then ran HSE06 on three of the defect's structures and on the perfect cell, with the atoms held. Those are the states that were stable in r²SCAN or might become so, and the hybrid hasn't tested any other charge. The valence-band top is the perfect cell's highest level, moved by r²SCAN's step from its k-point to the true top, and the gap of 2.1 eV is HSE06's by our DFT code.", "As the Fermi level rises through the gap, the defect's charge goes from +2 to +1, then 0. (+2/+1) lies 0.45 eV above the valence-band top and 1.67 eV below the conduction-band bottom. (+1/0) lies 1.26 eV above the valence-band top and 0.86 eV below the conduction-band bottom. No negative state was found to be stable in the gap.", "Counting from the valence-band top, the study from r²SCAN's energies, in the same gap, has (+2/+1) at 0.81 eV; (+1/0) at 1.35 eV.", "At a charge of +2, its 2 nearest Cu (at first 1.83 Å away) move about 0.1 Å outwards, and its nearest Mg (at first 2.19 Å away) moves about 0.25 Å outwards. At a charge of +1, with one unpaired electron and 61% of the atoms' spin on two Cu, its 2 nearest Cu (at first 1.83 Å away) move by under 0.05 Å on average, and its nearest Mg (at first 2.19 Å away) moves about 0.2 Å outwards. At a charge of 0, its 2 nearest Cu (at first 1.83 Å away) move about 0.1 Å inwards, and its nearest Mg (at first 2.19 Å away) moves about 0.2 Å outwards.", "No run was made at a negative charge, since the search stops where PBEsol shows no level of the defect's own for more electrons, so such a state isn't ruled out."]}, "run_times": {"this_property": ["Our DFT code, r²SCAN single point (14 atoms, 75 k-points): 3 s on 4 vCPUs (AMD EPYC).", "Our DFT code, HSE06 single point with band energies (14 atoms, 5×5×5 k-mesh, bands at 1 k-point): 47 s on 16 vCPUs (Intel Xeon).", "Our DFT code, r²SCAN single point with band energies (14 atoms, 128 k-points, bands at 4 k-points): 4 s on 4 vCPUs (AMD EPYC).", "Our DFT code, r²SCAN DFPT Γ-point phonons, permittivity and Born charges with their ground state (14 atoms, 6×6×6 k-mesh, further k-points of its own for the field's response): 47 s on 16 vCPUs (AMD EPYC).", "pydefect, finite-size charge corrections, 8 runs: 2 to 3 s each on 4 vCPUs, summing to 17 s.", "Its runs, timed or not, include those on the perfect crystal, and the semilocal search for the defect's structures."]}}